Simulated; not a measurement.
{"formula": "Zn7Ga", "space_group": "Fm-3m", "property": "Bader charges", "method": {"name": "r²SCAN, with Bader's analysis of the density", "program": "our DFT code", "known_error": "In our tests on over 100 crystals, our DFT code's and VASP's mean charges of an element differed by 0.01 e in the median, and by about 0.3 e at most, in perchlorates, where our DFT code's match a calculation with all the electrons."}, "notes": ["A Bader charge is not an oxidation state: in a salt it's usually smaller, and in an alloy it also counts how the atoms share the space.", "Our own script averages the atoms' charges, and gives any maximum of the density on a bond between two like atoms of a non-metal or metalloid to those atoms.", "Electrons between the atoms, as in an electride, count as an atom's unless the density has a maximum there."], "values": {"mean_charges_e": {"Zn": 0.02, "Ga": -0.11}, "mean_basin_volumes_Å3": {"Zn": 14.5, "Ga": 16.2}}, "structure": {"cell": {"a": 7.78}, "sites": [["Zn", "4a", 0, 0, 0], ["Zn", "24d", 0, 0.25, 0.25], ["Ga", "4b", 0.5, 0.5, 0.5]], "relaxed_in": "r²SCAN", "starting_structure": "a calculated one from the Alexandria database"}, "ground_state": {"method": "r²SCAN", "program": "our DFT code", "energy_above_hull_meV_per_atom": 49, "magnetic_order": "none"}, "run_times": {"this_property": ["Our DFT code, r²SCAN single point with Bader charges (8 atoms, 9×9×9 k-mesh): 14 s on 4 vCPUs (Intel Xeon)."]}}